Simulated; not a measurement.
{"pair": "O–La", "atomic_numbers": [8, 57], "series": ["Short-range repulsion between O and another atom", "Short-range repulsion between La and another atom"], "about": "The energy of two neutral atoms as they're pushed together, over that of the separate atoms in the same method. It sets how an ion scatters and slows in plasma etching, sputtering and implantation. Each value is that of the lowest electronic state found with the nuclei at rest. A real collision can be too fast to stay in that state, and can eject electrons, and in a solid the neighbours change the last few eV.", "method": "All-electron calculations in PySCF, spin-unrestricted, with scalar relativity (spin-free X2C), Gaussian nuclei, density fitting and no spin–orbit coupling. The basis is Dyall's uncontracted all-electron triple-zeta one, to which we added even-tempered diffuse functions, and d and f functions in its gaps. It has no counterpoise correction. Of the functionals, r²SCAN is the main one, and only ωB97M-V has a term for dispersion.", "search": "At each distance r²SCAN searched the spins and the numbers of filled σ, π, δ and φ orbitals, in the like double-zeta basis, with real orbitals and the symmetry C2v. It moved one electron at a time, tried the neighbouring distances' configurations and orbitals, and tried opposite spins on the two atoms. The other methods ranked up to twelve of its configurations within 2 eV of its lowest, in that basis. Its own lowest few and each of theirs were then run in the triple-zeta basis, where each method gives its lowest. They all start from r²SCAN's orbitals, so they can miss a state that it puts higher or lacks, as where Hartree–Fock would part the two spins further, or slide into another of the same symmetry. No solution's stability was tested, so one may be a saddle point, and too high. For each free atom, up to eight within 2 eV were run in every method. A d-block atom was also run from every high-spin filling of its s and d orbitals, and of their hybrids. Under about 100 eV, Hartree–Fock then made a like search of its own for the pair, and gives the lower of its two results. MP2 and CCSD(T) weren't run on that search's states.", "correlated_methods": "CCSD(T) is unrestricted MP2 in the triple-zeta basis, plus the difference between CCSD(T) and MP2 in the double-zeta one, without its highest empty orbitals. For the pair it's the lowest over the configurations that are lowest in r²SCAN, ωB97M-V or MP2. A run with an amplitude over 0.6 has broken down, and isn't counted, for the pair or for an atom. CCSD(T) also needs the same Hartree–Fock determinant in both bases. So under 100 eV it isn't given where a jump in the difference between their MP2 correlation energies suggests otherwise, as at about 0.2% of points. MP2 and CCSD(T) correlate the outer 35 of the 65 electrons, and are given only at distances where a gap still lies between those and the rest. In MP2 tests of four heavy pairs that freeze shallow shells, that raised the repulsion by up to 4% at 20 to 110 eV, and by up to 16% at a few eV.", "formulas": "ZBL, Kr–C and Molière aren't calculations of this pair. They're the general screened Coulomb formulas that simulators of sputtering and implantation use, with the last two on Firsov's screening length, as in SDTrimSP's manual (Mutzke et al., report IPP 2019-02).", "numerical_checks": "A sample of 89 pairs was searched again, about twice as widely. Atoms with open d shells are the hardest to search, and there is one such atom in 39 of those pairs, and two in 14. Of the sample's 1845 distances, the second search was over 0.05 eV lower at 5 (at worst by 0.08 eV, for Mg–La at 2.2 Å, or 4% of its energy of 2.11 eV), and the first at 4 (at worst by 0.12 eV, for Br–Zr at 2 Å, or 7.1% of its energy of -1.67 eV). At 24 test geometries of 12 pairs, a much finer grid, exact integrals on the same density, and dropping fewer nearly dependent functions each moved r²SCAN's repulsion by at most 0.004 eV, and at most 0.7%.", "lab_check": "This sort of pair hasn't been checked against measurements, which we have only for pairs of noble gases. Pairs of noble gases missed our check against 26 curves of 14 pairs, which were fitted to the scattering of fast beams between 1954 and 1974, and mostly come from one review (Leonas, Sov. Phys. Usp. 15, 266 (1973)). At the middles of those curves, from 0.4 to 78 eV, r²SCAN's closest approach is off by a mean 5.4% (the mark was 5%, the signed mean is +3.7% and the worst 13%), CCSD(T)'s by 5.4% and the ZBL formula's by 9.7%. In its changes between pairs, of a mean 0.61 Å, r²SCAN is off by 21% (the mark was a third), with the right sign in 219 of the 222 over 0.1 Å.", "doubts": ["CCSD(T) puts the free La atom's configuration that is lowest in r²SCAN 0.5 eV over another. So the two methods' curves end in unlike atoms, and r²SCAN's last few eV are less sure, as are the formulas' errors against them.", "Some of these results are doubtful; see the notes after them."], "free_atoms_in_r²SCAN": {"O": {"spin": 2, "highest_filled_level_eV": -7.9}, "La": {"spin": 3, "highest_filled_level_eV": -2.94, "spin_in_other_methods": {"LDA": 1, "PBE0": 1, "ωB97M-V": 1, "MP2": 1, "CCSD(T)": 1}}}, "energies_eV": [{"distance_Å": 0.2, "r²SCAN": 8122.8, "LDA": 8107.4, "PBE0": 8121.2, "ωB97M-V": 8123.9, "Hartree–Fock": 8139.8, "MP2": 8129.1, "CCSD(T)": 8131.3, "ZBL": 8332.1, "Kr–C": 8055.9, "Molière": 7825.8}, {"distance_Å": 0.25, "r²SCAN": 4988.8, "LDA": 4975.5, "PBE0": 4988.0, "ωB97M-V": 4990.1, "Hartree–Fock": 5003.8, "MP2": 4993.6, "CCSD(T)": 4996.3, "ZBL": 5158.7, "Kr–C": 5014.6, "Molière": 4978.4}, {"distance_Å": 0.3, "r²SCAN": 3292.6, "LDA": 3280.9, "PBE0": 3292.1, "ωB97M-V": 3294.1, "Hartree–Fock": 3307.3, "MP2": 3297.5, "CCSD(T)": 3298.0, "ZBL": 3379.1, "Kr–C": 3303.2, "Molière": 3382.3}, {"distance_Å": 0.35, "r²SCAN": 2288.3, "LDA": 2277.4, "PBE0": 2288.2, "ωB97M-V": 2290.3, "Hartree–Fock": 2301.5, "MP2": 2293.8, "ZBL": 2307.8, "Kr–C": 2264.9, "Molière": 2405.5}, {"distance_Å": 0.4, "r²SCAN": 1627.6, "LDA": 1618.1, "PBE0": 1627.4, "ωB97M-V": 1629.5, "Hartree–Fock": 1640.8, "MP2": 1633.0, "CCSD(T)": 1634.0, "ZBL": 1628.5, "Kr–C": 1600.9, "Molière": 1767.4}, {"distance_Å": 0.45, "r²SCAN": 1173.0, "LDA": 1164.5, "PBE0": 1173.0, "ωB97M-V": 1174.9, "Hartree–Fock": 1185.1, "MP2": 1178.0, "ZBL": 1179.8, "Kr–C": 1159.4, "Molière": 1329.8}, {"distance_Å": 0.5, "r²SCAN": 859.8, "LDA": 852.5, "PBE0": 859.9, "ωB97M-V": 861.4, "Hartree–Fock": 870.7, "MP2": 864.1, "CCSD(T)": 865.0, "ZBL": 873.4, "Kr–C": 856.8, "Molière": 1018.2}, {"distance_Å": 0.6, "r²SCAN": 490.1, "LDA": 483.6, "PBE0": 490.2, "ωB97M-V": 491.1, "Hartree–Fock": 500.7, "MP2": 493.5, "CCSD(T)": 494.4, "ZBL": 503.8, "Kr–C": 491.2, "Molière": 619.7}, {"distance_Å": 0.7, "r²SCAN": 297.7, "LDA": 292.1, "PBE0": 298.0, "ωB97M-V": 298.7, "Hartree–Fock": 307.8, "MP2": 300.8, "CCSD(T)": 301.7, "ZBL": 306.1, "Kr–C": 296.3, "Molière": 390.1}, {"distance_Å": 0.8, "r²SCAN": 181.5, "LDA": 177.0, "PBE0": 181.5, "ωB97M-V": 182.0, "Hartree–Fock": 189.4, "MP2": 183.4, "CCSD(T)": 184.3, "ZBL": 193.3, "Kr–C": 185.8, "Molière": 251.3}, {"distance_Å": 0.9, "r²SCAN": 105.0, "LDA": 101.4, "PBE0": 105.2, "ωB97M-V": 105.6, "Hartree–Fock": 112.2, "MP2": 106.5, "CCSD(T)": 107.4, "ZBL": 125.8, "Kr–C": 120.0, "Molière": 164.6}, {"distance_Å": 1.0, "r²SCAN": 57.84, "LDA": 54.84, "PBE0": 57.95, "ωB97M-V": 58.14, "Hartree–Fock": 63.51, "MP2": 58.87, "CCSD(T)": 59.58, "ZBL": 83.81, "Kr–C": 79.34, "Molière": 109.2}, {"distance_Å": 1.1, "r²SCAN": 29.71, "LDA": 27.15, "PBE0": 29.78, "ωB97M-V": 29.86, "Hartree–Fock": 34.5, "MP2": 30.47, "CCSD(T)": 31.09, "ZBL": 57.0, "Kr–C": 53.37, "Molière": 73.21}, {"distance_Å": 1.2, "r²SCAN": 13.16, "LDA": 10.89, "PBE0": 13.21, "ωB97M-V": 13.22, "Hartree–Fock": 17.43, "MP2": 13.73, "CCSD(T)": 14.31, "ZBL": 39.45, "Kr–C": 36.41, "Molière": 49.48}, {"distance_Å": 1.3, "r²SCAN": 3.475, "LDA": 1.406, "PBE0": 3.526, "ωB97M-V": 3.482, "Hartree–Fock": 7.439, "MP2": 3.903, "CCSD(T)": 4.469, "ZBL": 27.74, "Kr–C": 25.11, "Molière": 33.68}, {"distance_Å": 1.4, "r²SCAN": -2.167, "LDA": -4.108, "PBE0": -2.115, "ωB97M-V": -2.186, "Hartree–Fock": 1.627, "MP2": -1.887, "CCSD(T)": -1.307, "ZBL": 19.79, "Kr–C": 17.46, "Molière": 23.06}, {"distance_Å": 1.5, "r²SCAN": -5.421, "LDA": -7.277, "PBE0": -5.359, "ωB97M-V": -5.443, "Hartree–Fock": -1.707, "MP2": -5.295, "CCSD(T)": -4.68, "ZBL": 14.31, "Kr–C": 12.23, "Molière": 15.87}], "closest_approach": {"about": "The turning point of a head-on collision with that energy in the centre-of-mass frame, by interpolating each method's energies.", "values": [{"energy_eV": 1, "distance_Å": {"r²SCAN": 1.337, "LDA": 1.306, "PBE0": 1.338, "ωB97M-V": 1.337, "Hartree–Fock": 1.414, "MP2": 1.344, "CCSD(T)": 1.353, "ZBL": 2.479, "Kr–C": 2.241, "Molière": 2.271}, "formulas'_errors_in_%_of_r²SCAN's_distance": {"ZBL": 85.4, "Kr–C": 67.6, "Molière": 69.8}, "of_the_methods_but_Hartree–Fock": {"spread_in_%_of_r²SCAN's_distance": 3.6, "against_ZBL": "all stop the atoms closer together"}}, {"energy_eV": 3, "distance_Å": {"r²SCAN": 1.307, "LDA": 1.279, "PBE0": 1.307, "ωB97M-V": 1.307, "Hartree–Fock": 1.371, "MP2": 1.313, "CCSD(T)": 1.321, "ZBL": 2.04, "Kr–C": 1.91, "Molière": 1.959}, "formulas'_errors_in_%_of_r²SCAN's_distance": {"ZBL": 56.1, "Kr–C": 46.1, "Molière": 49.9}, "of_the_methods_but_Hartree–Fock": {"spread_in_%_of_r²SCAN's_distance": 3.2, "against_ZBL": "all stop the atoms closer together"}}, {"energy_eV": 10, "distance_Å": {"r²SCAN": 1.227, "LDA": 1.207, "PBE0": 1.228, "ωB97M-V": 1.228, "Hartree–Fock": 1.269, "MP2": 1.232, "CCSD(T)": 1.237, "ZBL": 1.615, "Kr–C": 1.557, "Molière": 1.625}, "formulas'_errors_in_%_of_r²SCAN's_distance": {"ZBL": 31.6, "Kr–C": 26.9, "Molière": 32.4}, "of_the_methods_but_Hartree–Fock": {"spread_in_%_of_r²SCAN's_distance": 2.4, "against_ZBL": "all stop the atoms closer together"}}, {"energy_eV": 30, "distance_Å": {"r²SCAN": 1.099, "LDA": 1.087, "PBE0": 1.099, "ωB97M-V": 1.099, "Hartree–Fock": 1.122, "MP2": 1.102, "CCSD(T)": 1.105, "ZBL": 1.277, "Kr–C": 1.252, "Molière": 1.33}, "formulas'_errors_in_%_of_r²SCAN's_distance": {"ZBL": 16.3, "Kr–C": 13.9, "Molière": 21.1}, "of_the_methods_but_Hartree–Fock": {"spread_in_%_of_r²SCAN's_distance": 1.7, "against_ZBL": "all stop the atoms closer together"}}, {"energy_eV": 100, "distance_Å": {"r²SCAN": 0.909, "LDA": 0.902, "PBE0": 0.909, "ωB97M-V": 0.91, "Hartree–Fock": 0.921, "MP2": 0.911, "CCSD(T)": 0.913, "ZBL": 0.956, "Kr–C": 0.944, "Molière": 1.022}, "formulas'_errors_in_%_of_r²SCAN's_distance": {"ZBL": 5.2, "Kr–C": 3.8, "Molière": 12.5}, "of_the_methods_but_Hartree–Fock": {"spread_in_%_of_r²SCAN's_distance": 1.1, "against_ZBL": "all stop the atoms closer together"}}, {"energy_eV": 300, "distance_Å": {"r²SCAN": 0.698, "LDA": 0.695, "PBE0": 0.699, "ωB97M-V": 0.699, "Hartree–Fock": 0.705, "MP2": 0.701, "CCSD(T)": 0.701, "ZBL": 0.704, "Kr–C": 0.697, "Molière": 0.759}, "formulas'_errors_in_%_of_r²SCAN's_distance": {"ZBL": 0.8, "Kr–C": -0.1, "Molière": 8.7}, "of_the_methods_but_Hartree–Fock": {"spread_in_%_of_r²SCAN's_distance": 0.9, "against_ZBL": "all stop the atoms closer together"}}, {"energy_eV": 1000, "distance_Å": {"r²SCAN": 0.4753, "LDA": 0.4741, "PBE0": 0.4753, "ωB97M-V": 0.4756, "Hartree–Fock": 0.4772, "MP2": 0.4761, "CCSD(T)": 0.476, "ZBL": 0.4771, "Kr–C": 0.4741, "Molière": 0.503}, "formulas'_errors_in_%_of_r²SCAN's_distance": {"ZBL": 0.4, "Kr–C": -0.3, "Molière": 5.9}, "of_the_methods_but_Hartree–Fock": {"spread_in_%_of_r²SCAN's_distance": 0.4, "against_ZBL": "all stop the atoms closer together"}}, {"energy_eV": 3000, "distance_Å": {"r²SCAN": 0.3123, "LDA": 0.3118, "PBE0": 0.3123, "ωB97M-V": 0.3124, "Hartree–Fock": 0.3129, "MP2": 0.3125, "CCSD(T)": 0.3123, "ZBL": 0.3151, "Kr–C": 0.3123, "Molière": 0.317}, "formulas'_errors_in_%_of_r²SCAN's_distance": {"ZBL": 0.9, "Kr–C": 0.0, "Molière": 1.5}, "of_the_methods_but_Hartree–Fock": {"spread_in_%_of_r²SCAN's_distance": 0.2, "against_ZBL": "all stop the atoms closer together"}}]}, "momentum_transfer_cross_section": {"about": "The classical scattering integral of 1 − cos θ over the impact area, at that energy in the centre-of-mass frame, by our own quadrature. A calculated curve counts only where it's positive, so the pair's attraction is left out. The nuclear stopping is the energy that the moving atom loses to one at rest, integrated over the impact area, and so is that area times half its loss in a head-on collision. It's for the elements' mean masses, and leaves out electronic stopping.", "values": [{"energy_eV": 100, "area_Å²": {"r²SCAN": 2.98, "LDA": 2.93, "PBE0": 2.98, "ωB97M-V": 2.98, "Hartree–Fock": 3.06, "MP2": 2.99, "CCSD(T)": 3.0, "ZBL": 3.44, "Kr–C": 3.35, "Molière": 3.88}, "formulas'_errors_in_%_of_r²SCAN's_area": {"ZBL": 15.6, "Kr–C": 12.5, "Molière": 30.4}, "nuclear_stopping": {"O on La": {"energy_in_the_laboratory_eV": 112, "eV_Å²": {"r²SCAN": 61.5, "ZBL": 71.1}}, "La on O": {"energy_in_the_laboratory_eV": 968, "eV_Å²": {"r²SCAN": 534.0, "ZBL": 617.0}}}}, {"energy_eV": 300, "area_Å²": {"r²SCAN": 1.89, "LDA": 1.87, "PBE0": 1.9, "ωB97M-V": 1.9, "Hartree–Fock": 1.93, "MP2": 1.9, "CCSD(T)": 1.91, "ZBL": 1.94, "Kr–C": 1.9, "Molière": 2.25}, "formulas'_errors_in_%_of_r²SCAN's_area": {"ZBL": 2.2, "Kr–C": 0.1, "Molière": 18.7}, "nuclear_stopping": {"O on La": {"energy_in_the_laboratory_eV": 335, "eV_Å²": {"r²SCAN": 117.0, "ZBL": 120.0}}, "La on O": {"energy_in_the_laboratory_eV": 2905, "eV_Å²": {"r²SCAN": 1020.0, "ZBL": 1040.0}}}}, {"energy_eV": 1000, "area_Å²": {"r²SCAN": 0.931, "LDA": 0.925, "PBE0": 0.931, "ωB97M-V": 0.932, "Hartree–Fock": 0.941, "MP2": 0.935, "CCSD(T)": 0.936, "ZBL": 0.932, "Kr–C": 0.919, "Molière": 1.07}, "formulas'_errors_in_%_of_r²SCAN's_area": {"ZBL": 0.1, "Kr–C": -1.3, "Molière": 14.7}, "nuclear_stopping": {"O on La": {"energy_in_the_laboratory_eV": 1115, "eV_Å²": {"r²SCAN": 192.0, "ZBL": 193.0}}, "La on O": {"energy_in_the_laboratory_eV": 9682, "eV_Å²": {"r²SCAN": 1670.0, "ZBL": 1670.0}}}}, {"energy_eV": 3000, "area_Å²": {"r²SCAN": 0.43, "LDA": 0.428, "PBE0": 0.43, "ωB97M-V": 0.43, "Hartree–Fock": 0.432, "MP2": 0.431, "ZBL": 0.43, "Kr–C": 0.424, "Molière": 0.459}, "formulas'_errors_in_%_of_r²SCAN's_area": {"ZBL": 0.0, "Kr–C": -1.3, "Molière": 6.7}, "nuclear_stopping": {"O on La": {"energy_in_the_laboratory_eV": 3346, "eV_Å²": {"r²SCAN": 266.0, "ZBL": 266.0}}, "La on O": {"energy_in_the_laboratory_eV": 29046, "eV_Å²": {"r²SCAN": 2310.0, "ZBL": 2310.0}}}}]}, "electronic_states": {"about": "In r²SCAN. The screening is the energy as a share of the bare nuclei's repulsion. The spin is the excess of electrons with one spin over those with the other, or 2S. Where S² is well over S(S + 1), the determinant mixes several spin states, and its spin needn't be the true ground state's. Other methods' spins are given where their lowest configuration's differs. A dipole is positive if the second atom's end is. The next configuration's energy is over the lowest's, and is given only where one that was run lies within 1 eV. It has to differ in its numbers of σ, π, δ or φ electrons, or of doubly filled orbitals.", "values": [{"distance_Å": 0.2, "screening": 0.247, "electrons": "25 σ, 28 π, 12 δ", "spin": 1, "S²": 0.75, "highest_filled_level_eV": -2.92, "dipole_D": 3.02, "starts_tried": 14}, {"distance_Å": 0.25, "screening": 0.19, "electrons": "25 σ, 28 π, 12 δ", "spin": 1, "S²": 0.75, "highest_filled_level_eV": -2.06, "dipole_D": 2.06, "next_configuration_eV": 0.87, "starts_tried": 15}, {"distance_Å": 0.3, "screening": 0.15, "electrons": "26 σ, 28 π, 11 δ", "spin": 1, "S²": 0.75, "highest_filled_level_eV": -2.81, "dipole_D": 3.63, "starts_tried": 16}, {"distance_Å": 0.35, "screening": 0.122, "electrons": "26 σ, 28 π, 11 δ", "spin": 1, "S²": 0.76, "highest_filled_level_eV": -0.38, "dipole_D": 2.17, "spin_in_other_methods": {"PBE0": 3, "Hartree–Fock": 3}, "next_configuration_eV": 0.29, "starts_tried": 15}, {"distance_Å": 0.4, "screening": 0.0992, "electrons": "27 σ, 28 π, 10 δ", "spin": 3, "S²": 3.76, "highest_filled_level_eV": -2.48, "dipole_D": -0.48, "next_configuration_eV": 0.08, "starts_tried": 22}, {"distance_Å": 0.45, "screening": 0.0804, "electrons": "26 σ, 29 π, 10 δ", "spin": 3, "S²": 3.76, "highest_filled_level_eV": -2.38, "dipole_D": -0.12, "next_configuration_eV": 0.91, "starts_tried": 26}, {"distance_Å": 0.5, "screening": 0.0655, "electrons": "27 σ, 29 π, 9 δ", "spin": 3, "S²": 3.77, "highest_filled_level_eV": -3.04, "dipole_D": 0.43, "next_configuration_eV": 0.69, "starts_tried": 24}, {"distance_Å": 0.6, "screening": 0.0448, "electrons": "28 σ, 28 π, 9 δ", "spin": 1, "S²": 0.76, "highest_filled_level_eV": -3.49, "dipole_D": 3.62, "next_configuration_eV": 0.17, "starts_tried": 22}, {"distance_Å": 0.7, "screening": 0.0317, "electrons": "28 σ, 28 π, 9 δ", "spin": 1, "S²": 0.76, "highest_filled_level_eV": -3.29, "dipole_D": 3.89, "next_configuration_eV": 0.19, "starts_tried": 22}, {"distance_Å": 0.8, "screening": 0.0221, "electrons": "29 σ, 28 π, 8 δ", "spin": 1, "S²": 0.76, "highest_filled_level_eV": -2.87, "dipole_D": 3.08, "next_configuration_eV": 0.24, "starts_tried": 18}, {"distance_Å": 0.9, "screening": 0.0144, "electrons": "29 σ, 28 π, 8 δ", "spin": 1, "S²": 0.75, "highest_filled_level_eV": -2.45, "dipole_D": -1.58, "next_configuration_eV": 0.53, "starts_tried": 14}, {"distance_Å": 1.0, "screening": 0.00881, "electrons": "29 σ, 28 π, 8 δ", "spin": 1, "S²": 0.75, "highest_filled_level_eV": -2.4, "dipole_D": -2.65, "next_configuration_eV": 0.67, "starts_tried": 9}, {"distance_Å": 1.1, "screening": 0.00498, "electrons": "29 σ, 28 π, 8 δ", "spin": 1, "S²": 0.75, "highest_filled_level_eV": -2.41, "dipole_D": -2.83, "next_configuration_eV": 0.75, "starts_tried": 8}, {"distance_Å": 1.2, "screening": 0.0024, "electrons": "29 σ, 28 π, 8 δ", "spin": 1, "S²": 0.75, "highest_filled_level_eV": -2.48, "dipole_D": -2.56, "next_configuration_eV": 0.83, "starts_tried": 20}, {"distance_Å": 1.3, "screening": 0.000688, "electrons": "29 σ, 28 π, 8 δ", "spin": 1, "S²": 0.75, "highest_filled_level_eV": -2.57, "dipole_D": -1.98, "next_configuration_eV": 0.88, "starts_tried": 20}, {"distance_Å": 1.4, "screening": -0.000462, "electrons": "29 σ, 28 π, 8 δ", "spin": 1, "S²": 0.75, "highest_filled_level_eV": -2.69, "dipole_D": -1.18, "starts_tried": 22}, {"distance_Å": 1.5, "screening": -0.00124, "electrons": "29 σ, 28 π, 8 δ", "spin": 1, "S²": 0.75, "highest_filled_level_eV": -2.83, "dipole_D": -0.25, "next_configuration_eV": 0.92, "starts_tried": 22}]}, "convergence_with_the_basis": [{"distance_Å": 0.3, "r²SCAN_eV": {"double_zeta": 3327.7, "triple_zeta": 3292.6, "quadruple_zeta": 3286.6}, "triple_over_quadruple_in_%": 0.2}, {"distance_Å": 0.7, "r²SCAN_eV": {"double_zeta": 306.7, "triple_zeta": 297.7, "quadruple_zeta": 296.9}, "triple_over_quadruple_in_%": 0.3}, {"distance_Å": 1.1, "r²SCAN_eV": {"double_zeta": 30.79, "triple_zeta": 29.71, "quadruple_zeta": 29.54}, "triple_over_quadruple_in_%": 0.6}, {"distance_Å": 1.3, "r²SCAN_eV": {"double_zeta": 3.89, "triple_zeta": 3.475, "quadruple_zeta": 3.367}, "triple_over_quadruple_in_%": 3.2}], "against_VASP": {"about": "How close VASP's PAW files can come. These are other runs than those above: r²SCAN without spin and with Fermi smearing of 0.3 eV, for the pair and its atoms, so that both codes treat spin and occupations alike. The values are free energies. VASP had its PBE-made files, a cubic box of 11 Å and the stated cutoff. Its error is against PySCF with all electrons, and includes those of its frozen cores, its overlapping spheres, its cutoff and its box, and that of PySCF's basis. The box's reached 3.5% in tests with Cs, at 3 eV. VASP's error is given as a percentage only where the all-electron repulsion is over 3 eV. A null is a run that didn't converge or finish, as VASP's may not where its spheres overlap far.", "values": [{"distance_Å": 0.8, "all_electrons_eV": 179.7, "VASP_eV": {"O and La_s at 400 eV": 236.2, "O and La at 400 eV": 165.4, "O_h_GW and La_GW at 900 eV": 193.8}, "error_in_%": {"O and La_s at 400 eV": 31.4, "O and La at 400 eV": -7.9, "O_h_GW and La_GW at 900 eV": 7.9}}, {"distance_Å": 0.9, "all_electrons_eV": 103.2, "VASP_eV": {"O and La_s at 400 eV": 166.5, "O and La at 400 eV": 104.6, "O_h_GW and La_GW at 900 eV": 112.3}, "error_in_%": {"O and La_s at 400 eV": 61.2, "O and La at 400 eV": 1.3, "O_h_GW and La_GW at 900 eV": 8.7}}, {"distance_Å": 1.0, "all_electrons_eV": 56.1, "VASP_eV": {"O and La_s at 400 eV": 115.4, "O and La at 400 eV": 62.86, "O_h_GW and La_GW at 900 eV": 60.61}, "error_in_%": {"O and La_s at 400 eV": 105.7, "O and La at 400 eV": 12.0, "O_h_GW and La_GW at 900 eV": 8.0}}, {"distance_Å": 1.1, "all_electrons_eV": 27.99, "VASP_eV": {"O and La_s at 400 eV": 77.2, "O and La at 400 eV": 34.09, "O_h_GW and La_GW at 900 eV": 30.0}, "error_in_%": {"O and La_s at 400 eV": 175.9, "O and La at 400 eV": 21.8, "O_h_GW and La_GW at 900 eV": 7.2}}, {"distance_Å": 1.2, "all_electrons_eV": 11.46, "VASP_eV": {"O and La_s at 400 eV": 48.52, "O and La at 400 eV": 15.34, "O_h_GW and La_GW at 900 eV": 12.37}, "error_in_%": {"O and La_s at 400 eV": 323.5, "O and La at 400 eV": 33.9, "O_h_GW and La_GW at 900 eV": 8.0}}, {"distance_Å": 1.3, "all_electrons_eV": 1.793, "VASP_eV": {"O and La_s at 400 eV": 27.36, "O and La at 400 eV": 3.829, "O_h_GW and La_GW at 900 eV": 2.144}}, {"distance_Å": 1.4, "all_electrons_eV": -3.835, "VASP_eV": {"O and La_s at 400 eV": 12.21, "O and La at 400 eV": -2.922, "O_h_GW and La_GW at 900 eV": -3.772}}, {"distance_Å": 1.5, "all_electrons_eV": -7.08, "VASP_eV": {"O and La_s at 400 eV": 1.848, "O and La at 400 eV": -6.726, "O_h_GW and La_GW at 900 eV": -7.128}}, {"distance_Å": 1.6, "all_electrons_eV": -8.882, "VASP_eV": {"O and La_s at 400 eV": -4.629, "O and La at 400 eV": -8.766, "O_h_GW and La_GW at 900 eV": -8.947}}, {"distance_Å": 1.8, "all_electrons_eV": -10.07, "VASP_eV": {"O and La_s at 400 eV": -9.48, "O and La at 400 eV": -10.07, "O_h_GW and La_GW at 900 eV": -10.1}}, {"distance_Å": 2.0, "all_electrons_eV": -9.63, "VASP_eV": {"O and La_s at 400 eV": -9.519, "O and La at 400 eV": -9.62, "O_h_GW and La_GW at 900 eV": -9.617}}]}, "notes_on_the_results": {"doubts": ["CCSD(T) gave no result at 0.45 Å, as it or its Hartree–Fock run didn't converge, or its frozen orbitals had no gap above them in the smaller basis.", "At 0.3 Å a coupled-cluster amplitude is over 0.25, so one determinant describes the pair poorly, and MP2 and CCSD(T) are less sure there.", "At 0.35 Å the outermost electron's level is bound by under 1 eV, if at all, so the basis may hold it too tightly."]}, "run_times": ["a free atom's levels in PySCF, in r²SCAN and then Hartree–Fock, to choose its frozen core, 2 runs (1 atoms): 2 to 38 s each on 16 vCPUs (AMD EPYC).", "all-electron runs of a free atom in PySCF: a search of its configurations in r²SCAN, and then LDA, PBE0, ωB97M-V, Hartree–Fock, MP2 and CCSD(T), 2 runs (1 atoms): 7 to 610 s each on 16 vCPUs (AMD EPYC).", "all-electron runs of the pair at each distance in PySCF: a search of its configurations in r²SCAN, and then LDA, PBE0, ωB97M-V, Hartree–Fock, MP2 and CCSD(T) (2 atoms): 4,451 s on 32 vCPUs (AMD EPYC).", "a search of the pair's configurations, in all-electron Hartree–Fock in PySCF (2 atoms): 361 s on 16 vCPUs (AMD EPYC).", "all-electron runs of a free atom in PySCF, from each high-spin filling of its s and d orbitals: r²SCAN, LDA, PBE0, ωB97M-V, Hartree–Fock, MP2 and CCSD(T) (1 atoms): 790 s on 16 vCPUs (AMD EPYC).", "all-electron r²SCAN single points without spin in PySCF, of the pair and its atoms (2 atoms): 79 s on 16 vCPUs (AMD EPYC)."]}